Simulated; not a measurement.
{"fragment": "AlHCl2", "formula": "AlHCl2", "face": "θ-CuAl₂(101)", "about": "Part of a network of reactions for the thermal atomic layer deposition of CuAl2 on itself. The slab was cut from the crystal at rev-vdW-DF2's lattice (a = 6.044, c = 4.870 Å), and is 6.3 Å thick, with its lowest 42% of atoms held and Al and Cu outermost. In rev-vdW-DF2 its surface energy is 20% above that of the lowest face that was tried, (001), at chemical potentials midway between those of the film's equilibria with its two neighbouring solids. In rev-vdW-DF2's tests of this slab with Cl, CO and an adatom, a finer k-mesh than the energies' moved an energy of adsorption by up to 0.03 eV (2.5%), a wider cell (where the site was the same) by 0.01 eV (1.1%), and more held layers by 0.11 eV (10.4%), where the percentages are of those energies' mean size. By rev-vdW-DF2's static energies this ending would take up more Al even at the film's Al-poor limit, so a lone fragment here binds to a face that would probably be partly covered. The film is taken to be this form of the crystal, though it may grow in another, or be amorphous.", "method": "Plane-wave PAW DFT. rev-vdW-DF2 made the structures and vibrations, from starts that learned potentials proposed, and r²SCAN+rVV10, optB88-vdW and RPBE are single points on those structures. optB88-vdW is close kin to rev-vdW-DF2, so their agreement shows little, and RPBE has no dispersion, so it binds large fragments too weakly. A star marks what is adsorbed. Each fragment is alone in its cell on a clean face, where a film that grows is crowded and rough. Energies are electronic, with no zero-point energy unless they say so. The slab is Al48Cu24, with its lowest 30 atoms held, in a cell of 1.41 nm² by 22.5 Å, with a dipole correction. Its k-mesh is 2×2 shifted for structures and 3×3 shifted for energies, which are extrapolated from a Gaussian smearing of 0.2 eV. Each energy had a search for lower electronic states. rev-vdW-DF2's also tested for a magnet, and the other methods have spin only where it found one. Free molecules and solids were relaxed in rev-vdW-DF2 too, in cells and meshes of their own, and each method has one cutoff for them and the slab. Atoms count as bonded within 1.22 times the sum of their covalent radii plus 0.1 Å, and hollows of different stacking aren't told apart. Wavenumbers are with the slab held still, so by the reduced mass the stretch of a bond to one of its atoms is too low, by up to about half where that atom is much the lighter.", "search": "The learned potential PET-MAD relaxed 112 starts, which were made by docking it at random sites. It then tried 64 changes to the lowest. Another learned potential relaxed 144 more starts. DFT relaxed 5 of the proposed structures.", "known_errors": ["Against 9 binding energies of H, O and small molecules on Ru, Rh and Ir, derived from measurements, the mean absolute error was 0.33 eV (29% of the mean size) in rev-vdW-DF2, 0.49 (43%) in r²SCAN+rVV10, 0.33 (29%) in optB88-vdW and 0.29 (25%) in RPBE. In rev-vdW-DF2, all of them were too strong. RPBE's error is mostly that of NH₃ and two alkanes, which it binds too weakly or not at all. In rev-vdW-DF2, 7 differences between them of over 0.2 eV (0.61 on average) were 25% off, and 100% had the right sign. So rev-vdW-DF2 missed our pass mark (0.2 eV and 25%, with differences under 50% off and 85% right in sign). Trends between faces are barely tested. No measured case had a halogen, a precursor or a large ligand, or was on Mo or a compound.", "In all 26 whole reactions that were checked against tabulated enthalpies (of metal halides, carbonyls and RuO₄), all four methods put the way from the gaseous precursor to the film too far uphill, by a mean 1.6 to 1.9 eV a molecule (47% to 57% of the mean size). Their spread doesn't show this error, and how it's shared among the steps is unknown.", "A random 75 early fragments were searched again, about three times as hard and from another seed. In rev-vdW-DF2 that found a state over 0.1 eV lower (3% of a mean formation energy) in 6 of them, by at most 0.8 eV. The larger ones among them had had about 50 to 65 starts on PET-MAD, where later ones have 112."], "first_starts_that_became_something_else_on_PET-MAD": {"AlCl2* + H*": 17, "AlHCl* + Cl*": 6, "AlCl* + Cl* + H*": 1}, "adsorption_energy_eV": {"reaction": "AlHCl2(g) → AlHCl2*", "rev-vdW-DF2": -1.43, "r²SCAN+rVV10": -1.6, "optB88-vdW": -1.43, "RPBE": -0.77, "range": "0.83 eV, 63% of their mean size (0.17 eV without RPBE)", "signs": "agree"}, "formation_energy_eV": {"reaction": "Al(solid) + 2 HCl(g) → AlHCl2* + 0.5 H2(g)", "rev-vdW-DF2": -3.1, "r²SCAN+rVV10": -3.28, "optB88-vdW": -3.34, "RPBE": -2.39, "range": "0.95 eV, 31% of their mean size (0.24 eV without RPBE)", "signs": "agree"}, "desorption": {"about": "Whole, by detailed balance with an ideal gas, assuming that every collision sticks with no barrier, on 15 sites a nm². It may react sooner. The adsorbate's atoms vibrate harmonically on a rigid slab, with imaginary modes and those under 50 cm⁻¹ raised to that, which understates the entropy of what is loosely bound.", "°C": [200, 300, 400], "rev-vdW-DF2_zero_point_change_on_adsorbing_eV": 0.03, "free_energy_of_adsorption_at_10_Pa_eV": {"rev-vdW-DF2": [-0.15, 0.11, 0.36], "r²SCAN+rVV10": [-0.32, -0.06, 0.19], "optB88-vdW": [-0.15, 0.11, 0.36], "RPBE": [0.52, 0.78, 1.03]}, "log10_rate_constant_per_s": {"rev-vdW-DF2": [2.4, 4.8, 6.5], "r²SCAN+rVV10": [0.5, 3.3, 5.3], "optB88-vdW": [2.3, 4.8, 6.5], "RPBE": [9.5, 10.7, 11.5], "range": [9.0, 7.4, 6.2], "range_without_RPBE": [1.9, 1.5, 1.2]}}, "in_rev-vdW-DF2": {"bonded": "Al to 1 Al and 1 Cu; Cl to 1 Al; H to 1 Al", "bonds_to_the_slab_Å": {"Al1–Cu(s)": [2.39], "Al1–Al(s)": [2.77], "Cl3–Al(s)": [2.47], "H4–Al(s)": [1.76]}, "own_bonds_Å": {"Al1–Cl2": 2.12, "Al1–Cl3": 2.29, "Al1–H4": 1.74}, "bader_charge_e": -0.45, "bader_charges_e": {"Al1": 2.05, "Cl2": -0.81, "Cl3": -0.86, "H4": -0.83}, "work_function_eV": {"clean": 4.6, "with_it": 5.03}, "d_band_centre_of_the_bonded_atoms_when_clean_eV": -3.3, "largest_move_of_a_slab_atom_Å": 0.21, "wavenumbers_cm-1": "42 57 70 92 139 175 197 336 508 621 1181 1300", "poses_and_their_eV_above_it_on_the_structures_mesh": [["Al to 1 Al and 1 Cu; Cl to 1 Al; H to 1 Al", 0.0], ["Al to 2 Al and 1 Cu; Cl to 1 Al; H to 1 Al", 0.02], ["Al to 1 Al and 1 Cu; H to 1 Al", 0.06], ["Al to 1 Al and 1 Cu; H to 1 Al", 0.17]], "structure_Å": "Al1 0.00 0.00 1.68; Cl2 0.97 0.10 3.56; Cl3 -2.25 0.08 2.08; H4 -0.19 -1.67 1.22; Al(s) 0.04 -1.68 -0.53; Cu(s) 1.07 0.75 -0.32; Al(s) -3.24 -0.92 0.05"}, "run_times": ["a search for a fragment's poses with the learned potential PET-MAD (76 atoms): 389 s on 16 vCPUs (AMD EPYC).", "relaxations with a learned potential, and not DFT (76 atoms): 26 s on one shared H100.", "rev-vdW-DF2 relaxation of a slab, 6 runs (72 to 76 atoms): 49 to 109 s each on 16 vCPUs (AMD EPYC, Intel Xeon).", "rev-vdW-DF2 single point on a slab, with a search for lower electronic states, 4 runs (72 to 76 atoms): 18 to 276 s each on 16 vCPUs (AMD EPYC, Intel Xeon).", "r²SCAN+rVV10 single point on a slab, with a search for lower electronic states, 2 runs (72 to 76 atoms): 126 to 152 s each on 16 vCPUs (AMD EPYC, Intel Xeon).", "optB88-vdW single point on a slab, with a search for lower electronic states, 2 runs (72 to 76 atoms): 28 to 53 s each on 16 vCPUs (AMD EPYC).", "RPBE single point on a slab, with a search for lower electronic states, 2 runs (72 to 76 atoms): 21 to 58 s each on 16 vCPUs (AMD EPYC, Intel Xeon).", "rev-vdW-DF2 force constants of an adsorbate by finite differences in the DFT code (76 atoms): 893 s on 16 vCPUs (Intel Xeon)."]}